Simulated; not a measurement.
{"formula": "TiVC2", "space_group": "P6_3/mmc", "property": "electric field gradients and quadrupole couplings", "method": {"name": "r²SCAN", "program": "dft", "known_error": "In our tests on 74 crystals, none a known magnet or with a U, 83 quadrupole couplings lay typically 10% from the measured ones, but small ones can be far off, and in four salts with nearly degenerate d orbitals Fe's Mössbauer splittings were mostly 1.6 to 3 times too large."}, "notes": ["The gradients are for atoms at rest. Vzz is the tensor's principal value of largest size. A coupling is the size of eQVzz/h, for the isotope's tabulated quadrupole moment Q (Stone, IAEA, INDC(NDS)-0833, 2021).", "The gradients are those of the magnetic state, whose order, uneven filling of the orbitals or slight distortion can give a site a gradient or an asymmetry that the structure's symmetry forbids. Where it makes a site's atoms differ, the largest is given. An NQR line leaves out the hyperfine field of that order, which would split it."], "caution": "Some of these results are doubtful; see the notes after them.", "structure": {"cell": {"a": 2.995, "c": 9.782}, "sites": [["Ti", "2a", 0, 0, 0], ["V", "2c", "1/3", "2/3", 0.25], ["C", "4f", "1/3", "2/3", 0.6289]], "relaxed_in": "r²SCAN", "starting_structure": "a calculated one from the Alexandria database"}, "values": {"sites": {"Ti": {"Vzz_1e21_V_per_m2": 0.73, "asymmetry": 0.0, "isotope": "49Ti", "quadrupole_coupling_size_MHz": 4.37, "highest_NQR_line_MHz": 0.936}, "V": {"Vzz_1e21_V_per_m2": -2.47, "asymmetry": 0.0, "Vzz_axis": "along c", "isotope": "51V", "quadrupole_coupling_size_MHz": 3.1, "highest_NQR_line_MHz": 0.665}, "C": {"Vzz_1e21_V_per_m2": 0.95, "asymmetry": 0.0}}}, "ground_state": {"method": "r²SCAN", "program": "dft", "energy_above_hull_meV_per_atom": 85, "magnetic_order": "ferromagnetic"}, "notes_on_the_results": {"notes": ["By Löwdin's projections, V's d orbitals hold 3.76 electrons, and dxy + dx²−y² − (dxz + dyz)/2 − dz² is −0.08, with z along the axis of Vzz. These counts move charge from anions to cations, so they compare only between sites with like neighbours, and to about 0.03 electron. A positive imbalance makes Vzz more positive, but uneven p orbitals, which aren't counted, often outweigh it.", "At Ti and C, a coarser mesh of k-points may change the gradient by up to a quarter, or by 0.04 × 10²¹ V/m² where it is small.", "The remaining notes are on the crystal's structure and ground state.", "Another structure of this formula, one from the Materials Project in space group R-3m, lies 61 meV per atom below the crystal.", "DFT often gives a metal weak moments that the real one lacks, so this one's may not be real."]}, "run_times": {"this_property": ["r²SCAN single point with electric field gradients, 2 runs (8 atoms, spin-polarised): 16 s (3,087 k-points) and 26 s (6,561 k-points) on 16 vCPUs (AMD EPYC).", "r²SCAN single point (8 atoms, 1,734 k-points, spin-polarised): 41 s on 4 vCPUs (AMD EPYC).", "Together these used 14 vCPU-minutes."]}}